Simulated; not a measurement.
{"formula": "Ni3Zn5", "space_group": "Cmmm", "property": "plasma frequency and Fermi velocity", "method": {"name": "r²SCAN", "program": "The DFT code and BoltzTraP2 26.3.1", "known_error": "In our tests on 28 metals, its plasma frequencies missed the measured ones by 13% in the median and were mostly too high, most of all in the magnets Fe and FeSn, at 1.7 and 2.6 times the measured."}, "notes": ["BoltzTraP2 interpolated the bands from 2294 irreducible k-points. The sums over the Fermi surface are at 300 K, without spin–orbit coupling. The plasma frequency is Drude's, unscreened. All electrons are taken to have one mean free path λ, which isn't calculated. Correlations that make electrons heavier are left out."], "caution": "The crystal's structure or ground state is in some doubt; see the notes after the results.", "values": {"plasma_frequency_eV": 5.4, "rms_fermi_velocity_1e5_m_per_s": 5.59, "resistivity_times_mean_free_path_1e-16_ohm_m2": 11.1, "lowest_plasma_frequency_eV": 4.65, "highest_plasma_frequency_eV": 6.2, "resistivity_times_mean_free_path_along_best_axis_1e-16_ohm_m2": 9.34, "resistivity_times_mean_free_path_along_worst_axis_1e-16_ohm_m2": 13.1}, "structure": {"cell": {"a": 7.11, "b": 7.216, "c": 3.772}, "sites": [["Ni", "2a", 0, 0, 0], ["Ni", "4h", 0.271, 0, 0.5], ["Zn", "2b", 0.5, 0, 0], ["Zn", "4e", 0.25, 0.25, 0], ["Zn", "4j", 0, 0.2234, 0.5]], "relaxed_in": "r²SCAN", "starting_structure": "a calculated one from the Alexandria database"}, "ground_state": {"method": "r²SCAN", "program": "dft", "energy_above_hull_meV_per_atom": 33, "magnetic_order": "none"}, "notes_on_the_results": {"notes": ["The plasma frequency is 6.20 eV along b, 5.25 along c and 4.65 along a, with a root mean square of 5.40. On their own k-mesh, these sums have 0.43 states per eV and atom at the Fermi level.", "The resistivity times λ is 9.34 × 10⁻¹⁶ Ω m² along b, 11.6 along c and 13.1 along a, with a harmonic mean of 11.1.", "The remaining notes are on the crystal's structure and ground state.", "Another structure of this formula, one from Alexandria in space group I4/mmm, lies 9 meV per atom below the crystal."]}, "run_times": {"this_property": ["r²SCAN single point with band energies (8 atoms, 448 k-points, bands at 142 k-points): 18 s on 4 vCPUs (AMD EPYC).", "r²SCAN single point with band energies, 7 runs (8 atoms, 448 k-points): from 6 s (bands at 342 k-points) to 18 s (bands at 819 k-points) on 16 vCPUs, summing to 80 s.", "BoltzTraP2, band interpolation and Boltzmann transport, 4 runs (8 atoms, 5 bands): from 12 s (142 irreducible k-points) to 55 s (2,294 irreducible k-points) on 4 vCPUs (AMD EPYC), summing to 96 s.", "Together these used 29 vCPU-minutes."]}}